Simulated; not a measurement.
{"formula": "C12H7BrCl2O3S", "space_group": "P-1", "property": "band gap", "method": {"name": "HSE06, without phonons or spin–orbit coupling, but for the values that name the coupling", "program": "dft", "known_error": "In our tests on crystals of molecules or rare-gas atoms, HSE06's gap was 2 to 4.6 eV narrower than our G₀W₀'s and 3.8 narrower than one measured band gap, though 0.3 above one edge of absorption."}, "notes": ["Coordinates of k are in the reciprocal axes of the conventional cell."], "values": {"band_gap_eV": 4.3, "gap_type": "indirect, but nearly direct", "valence_top_at": "zone-boundary point k = (0.5, −0.5, 0)", "conduction_bottom_at": "zone-boundary point k = (0.5, 0, −0.5)", "least_direct_gap_eV": 4.32, "least_direct_gap_at": "zone-boundary point k = (0.5, 0, −0.5)", "band_gap_with_spin_orbit_eV": 4.3}, "structure": {"cell": {"a": 7.178, "b": 8.354, "c": 10.984, "alpha": 95.35, "beta": 98.42, "gamma": 95.88}, "sites": [["C", "2i", 0.0009, 0.2246, 0.4715], ["C", "2i", 0.0283, 0.0937, 0.2729], ["C", "2i", 0.0813, 0.8329, 0.6491], ["C", "2i", 0.1884, 0.2086, 0.5172], ["C", "2i", 0.2166, 0.0786, 0.3181], ["C", "2i", 0.2294, 0.4611, 0.9575], ["C", "2i", 0.2296, 0.3028, 0.906], ["C", "2i", 0.2977, 0.135, 0.4395], ["C", "2i", 0.3064, 0.5123, 0.08], ["C", "2i", 0.3109, 0.1936, 0.9789], ["C", "2i", 0.3845, 0.4012, 0.1523], ["C", "2i", 0.3871, 0.2422, 0.1018], ["H", "2i", 0.0308, 0.9511, 0.8221], ["H", "2i", 0.1683, 0.2661, 0.8102], ["H", "2i", 0.2278, 0.8199, 0.6822], ["H", "2i", 0.2499, 0.2528, 0.6117], ["H", "2i", 0.305, 0.6362, 0.1182], ["H", "2i", 0.3176, 0.0702, 0.9413], ["H", "2i", 0.4444, 0.1227, 0.4736], ["O", "2i", 0.2305, 0.9009, 0.1134], ["O", "2i", 0.4786, 0.1368, 0.1741], ["O", "2i", 0.4972, 0.9083, 0.2873], ["S", "2i", 0.3534, 0.9858, 0.2192], ["Br", "2i", 0.1483, 0.6705, 0.4246], ["Cl", "2i", 0.1343, 0.5998, 0.8663], ["Cl", "2i", 0.4839, 0.4619, 0.3045]], "relaxed_in": "r²SCAN+rVV10", "starting_structure": "a measured one from the Crystallography Open Database"}, "ground_state": {"method": "r²SCAN+rVV10", "program": "dft", "energy_above_hull_meV_per_atom": 291, "band_gap_eV": 3.53, "magnetic_order": "none"}, "notes_on_the_results": {"notes": ["Spin–orbit coupling doesn't change the gap in r²SCAN on this structure, and so is taken not to change HSE06's."]}, "run_times": {"this_property": ["HSE06 single point with band energies (52 atoms, 12 k-points, bands at 6 k-points): 34 s on 32 vCPUs (Intel Xeon).", "r²SCAN single point, 2 runs (52 atoms): 16 s (18 k-points) and 29 s (72 k-points) on 16 vCPUs (Intel Xeon).", "r²SCAN single point with band energies, 2 runs (52 atoms, 18 k-points): 25 s (bands at 29 k-points) and 67 s (bands at 96 k-points) on 16 vCPUs (Intel Xeon).", "r²SCAN+SOC single point with band energies (52 atoms, 18 k-points, with a search for the band edges over many further k-points): 32 s on 16 vCPUs (Intel Xeon).", "Together these used 63 vCPU-minutes.", "Of these, the runs added for a study of the band edges with spin–orbit coupling (methods run: r²SCAN, r²SCAN+SOC) used 45 vCPU-minutes.", "A calculation may also rest on runs that weren't added for it."]}}